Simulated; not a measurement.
{"series": "Guests put into the same voids of amorphous W₂N, in which only the guest changes", "guest": "Pt", "host": "amorphous W₂N", "what": "One extra Pt atom, put in turn into each cell's roomiest void and the roomiest that lies 4.5 Å or more from that, and the lowest way that was found out of the place in which it comes to rest. That can be the site of a host atom, which it has pushed away. These are single hops, often uphill or with neighbours moving too, and not a path across the film.", "method": "Plane-wave PAW DFT in our DFT code, in neutral cells at the host's own lattice, with a Gaussian smearing of 0.1 eV and no vibrational terms. r²SCAN relaxed the atoms to about 0.025 eV/Å, and ran climbing-image elastic bands to 0.06, at the one k-point (¼, ¼, ¼) and without the program's default test that a top has only one unstable direction. Its energies are single points with a search for lower electronic states, on a shifted 2×2×2 mesh, with a smooth cutoff centred on 570 eV, and are extrapolated to no smearing. PBEsol and RPBE have the same structures, scaled to the host's volume in that functional, with no relaxation or search of their own, so a very low barrier can come out negative. They start from r²SCAN's state, or for a foreign guest from V to Ni afresh, with a moment on it.", "search": "The learned potential PET-MAD-S 1.6 let the guest fall, up to six times, to any lower state that it found within 2 Å or behind a barrier under 0.3 eV. It then pulled it in up to 16 directions until it rested in a well 2 Å or more away, and relaxed up to six of those paths. r²SCAN ran up to four of the lowest. From r²SCAN's start, another learned potential then made bands to up to 32 points around the guest, and r²SCAN ran up to three of the lowest. Where r²SCAN met a lower start, both searches proposed again from there, for up to six rounds in all. r²SCAN's lowest band from the last start that moves the guest 1.8 Å or more is given, with any that ends in a well preferred. In 3 of the voids a like guest's result pointed to a much lower path or site, so its path, or its whole structure with this guest in its place, was tried too, with more rounds from any lower start. ", "definitions": "The solution energy is the cell's with the guest, less the host's and that of an atom of the guest's element. Where the host relaxed to a lower state once the guest was taken out, that state is the reference (host_settled_by_eV). The barrier is the path's top over its start, and the top over the element is the sum of those two. Any settling of the glass along the path counts in its top and end. Where the guest's resting place includes the chief moves of a still lower state, which the same cell reached once a guest was taken out in another run, that one is the reference (host_settled_in_another_run_by_eV). An element's reference is its crystal, relaxed in each functional: face-centred cubic Pt. A rate is (kT/h) exp(−barrier/kT), with that prefactor assumed, for a guest that is already at the start. It ignores the hop back, and so is no rate of diffusion. Neighbours lie within 0.45 Å of the sum of the two covalent radii. Charges and volumes are Bader's, and are null where the program warned of unstable basins at or beside the guest, and for Be, whose charges proved erratic. Moments are Hirshfeld's, and in a host that is otherwise no magnet a small one on the cell alone may be an artefact. atoms_near lists those within 3.6 Å of the guest, by their x, y and z from it in Å. band is at the one k-point, and gives each image's distance of the guest from its start in Å, and its energy in eV. Of the other bands, an unfinished one was usually stopped as too high, so its top is no saddle, and one to no well ends under 0.05 eV below its top. band's_warnings are the program's own codes. estimated_change_at_a_relaxed_volume_eV comes from the pressures and the bulk modulus, and isn't included in any value.", "lab_check": "This missed its check. It rests on three loose measurements of Cu's activation energy, with a mark of 25% on average. The last probably includes the energy of solution, and our mean top over the element is 58% under it. We found no value that we could use for amorphous Ta–N, Ta–Si–N, Ti–Si–N, W–N or a carbide. In 32 scored cases in metallic glasses the same barrier was on average 53% off, and too low in all. So these single hops' barriers and rates shouldn't be taken for those of long-range diffusion. No solution energy was checked.", "known_errors": "Sites differ, so in nitrides and carbides a case's mean solution energy has a standard error of about 0.24 eV (34% of its typical size), and its mean barrier one of 0.23 eV (18%). In other hosts those are 0.16 eV (26%) and 0.18 eV (16%). A missed path leaves a barrier too high, and a missed site leaves a solution energy too high and usually its barrier too low. A settling of the glass that no run exposed counts as binding, and leaves a solution energy too low. The later rounds of the search lowered the first round's top by over 0.1 eV in 161 of 791 voids. In 5% of hops the motion across the top is chiefly the host's, so the barrier of the guest's own step may differ. In 15 cases, a search twice as hard from another seed moved 90 solution energies by a mean of 0.24 eV (31% of their mean size): 22 down and 14 up by over 0.1 eV, and at worst by 2.0. It moved 88 barriers by a mean of 0.29 eV (22% of their mean size): 22 down and 24 up by over 0.1 eV, and at worst by 2.5. It moved those 15 cases' mean barriers by a mean of 0.16 eV (12% of their mean size). Going from the one k-point to the mesh moved 1309 barriers of voids and vacancies by a mean of 0.05 eV (5% of their mean size), and a 3×3×3 mesh then moved 16 voids' barriers by a mean of 0.02 eV (1% of their mean size). VASP's r²SCAN, on the same structures, differed from 23 barriers by a mean of 0.005 eV (0.5% of their mean size). The test of a top's order left 13 voids' barriers unchanged, 12 of them in metallic glasses. Three more, in trial cells of nitrides, gave no comparison, as the repeat found a lower start. No larger cell was tried.", "the_host": {"cells": "3 periodic cells with no surface, chosen from four or five for a low energy and no strong Bragg peak, though so small a cell can be partly ordered or demixed. Learned potentials quenched them from the melt (PET-MAD-S 1.6 at about 300 K/ps), with springs to keep hot anions from pairing. The learned PET-MAD-S 1.6 annealed each briefly and kept whichever of 520 or more local disturbances, swaps of unlike atoms among them, lowered it, and r²SCAN relaxed it to about zero stress. Such a glass can still settle further, and a deposited film can be more porous, less pure or crystalline.", "atoms_in_a_cell": {"N": 36, "W": 72}, "in_r²SCAN_without_spin": {"density_g_cm3": 16.05, "one_cell's_rough_bulk_modulus_GPa": 280, "states_at_the_Fermi_level_per_eV_and_atom": 0.44, "mean_Bader_charges_e": {"N": -1.51, "W": 0.76}}}, "over_the_voids": {"solution_energy_eV": {"count": 6, "r²SCAN's_range": [1.69], "methods'_agreement_beyond_0.05_eV": {"on_each_member's_sign": {"agree": 5, "disagree": 1}, "on_each_pair's_order": {"agree": 14, "disagree": 0, "too_close_to_tell": 1}}}, "barrier_eV": {"count": 6, "r²SCAN's_range": [3.18], "r²SCAN's_standard_error": 0.26, "methods'_agreement_beyond_0.05_eV": {"on_each_member's_sign": {"agree": 6, "disagree": 0}, "on_each_pair's_order": {"agree": 12, "disagree": 2, "too_close_to_tell": 1}}}, "top_over_the_element_eV": {"count": 6, "r²SCAN's_range": [3.09], "r²SCAN's_standard_error": 0.33, "methods'_agreement_beyond_0.05_eV": {"on_each_member's_sign": {"agree": 6, "disagree": 0}, "on_each_pair's_order": {"agree": 11, "disagree": 0, "too_close_to_tell": 4}}}}, "voids": [{"cell": 1, "solution_energy_eV": {"r²SCAN": 0.05, "PBEsol": -0.11, "RPBE": 0.26}, "barrier_eV": {"r²SCAN": 1.52, "PBEsol": 1.46, "RPBE": 1.37}, "top_over_the_element_eV": {"r²SCAN": 1.57, "PBEsol": 1.35, "RPBE": 1.62}, "end_over_start_eV": {"r²SCAN": 0.71, "PBEsol": 0.54, "RPBE": 0.57}, "log10_of_the_hop's_rate_per_s": {"100 °C": {"r²SCAN": -7.7, "PBEsol": -6.8, "RPBE": -5.5, "spread": 2.2}, "400 °C": {"r²SCAN": 1.7, "PBEsol": 2.2, "RPBE": 2.9, "spread": 1.2}}, "in_r²SCAN": {"start's_distance_from_the_void_Å": 0.1, "at_the_start": {"neighbours": {"N": {"count": 2, "shortest_Å": 2.2, "mean_Å": 2.34}, "W": {"count": 8, "shortest_Å": 2.67, "mean_Å": 2.89}}, "charge_e": -0.46, "volume_Å³": 18.6, "moment_μB": 0.0}, "host_atoms_displaced_over_1_Å_at_the_start": {}, "rise_in_the_cell's_pressure_on_insertion_GPa": 1.15, "estimated_change_at_a_relaxed_volume_eV": {"solution_energy": -0.02, "barrier": -0.02}, "at_the_top": {"neighbours": {"N": {"count": 1, "shortest_Å": 2.11, "mean_Å": 2.11}, "W": {"count": 9, "shortest_Å": 2.66, "mean_Å": 2.99}}, "charge_e": -0.41, "volume_Å³": 19.1, "moment_μB": 0.0}, "moving_most_across_the_top": "the guest", "at_the_end": {"neighbours": {"N": {"count": 2, "shortest_Å": 2.23, "mean_Å": 2.25}, "W": {"count": 9, "shortest_Å": 2.59, "mean_Å": 2.86}}, "charge_e": -0.51, "volume_Å³": 17.8, "moment_μB": 0.0}, "jump_Å": 2.21, "neighbours_left_behind": 5, "other_atoms_that_moved_over_1_Å": [], "band": [[0.0, 0.0], [0.3, 0.33], [0.7, 0.9], [1.2, 1.28], [1.5, 1.47], [2.0, 1.11], [2.2, 0.87], [2.2, 0.73]], "other_bands'_tops_eV": ["1.59", "2.73 (unfinished)", "3.11 (unfinished)"], "moved_with_spin": false, "rise_in_the_cell's_pressure_from_start_to_top_GPa": 0.35}}, {"cell": 1, "doubts": ["Some of these results are doubtful; see the notes after them."], "solution_energy_eV": {"r²SCAN": -0.64, "PBEsol": -0.71, "RPBE": -0.41}, "end_over_start_eV": {"PBEsol": 1.6, "RPBE": 1.73}, "log10_of_the_hop's_rate_per_s": {"100 °C": {"r²SCAN": -15.9, "PBEsol": -11.0, "RPBE": -14.3, "spread": 4.9}, "400 °C": {"r²SCAN": -2.8, "PBEsol": -0.1, "RPBE": -1.9, "spread": 2.7}}, "host_settled_by_eV": {"r²SCAN": 1.47}, "in_r²SCAN": {"start's_distance_from_the_void_Å": 0.7, "at_the_start": {"neighbours": {"N": {"count": 1, "shortest_Å": 2.28, "mean_Å": 2.28}, "W": {"count": 8, "shortest_Å": 2.59, "mean_Å": 2.84}}, "charge_e": -0.89, "volume_Å³": 20.5, "moment_μB": 0.0}, "host_atoms_displaced_over_1_Å_at_the_start": {"N": 2, "W": 2}, "rise_in_the_cell's_pressure_on_insertion_GPa": 1.27, "estimated_change_at_a_relaxed_volume_eV": {"solution_energy": -0.05, "barrier": 0.01}, "at_the_top": {"neighbours": {"N": {"count": 1, "shortest_Å": 2.43, "mean_Å": 2.43}, "W": {"count": 8, "shortest_Å": 2.57, "mean_Å": 2.79}}, "charge_e": -0.96, "volume_Å³": 20.7, "moment_μB": 0.0}, "moving_most_across_the_top": "N, 3.5 Å from the guest", "at_the_end": {"neighbours": {"N": {"count": 1, "shortest_Å": 2.41, "mean_Å": 2.41}, "W": {"count": 8, "shortest_Å": 2.57, "mean_Å": 2.79}}, "charge_e": -0.99, "volume_Å³": 20.8, "moment_μB": 0.0}, "jump_Å": 2.18, "neighbours_left_behind": 4, "other_atoms_that_moved_over_1_Å": ["N 2.1", "N 1.5"], "band": [[0.0, 0.0], [0.1, 0.22], [0.6, 0.76], [1.4, 0.91], [1.9, 0.93], [1.9, 1.51], [2.0, 1.51], [2.0, 1.86], [2.1], [2.1, 2.23], [2.2, 2.05]], "other_bands'_tops_eV": ["2.88", "1.02 (to no well)", "3.03 (unfinished)"], "moved_with_spin": false, "rise_in_the_cell's_pressure_from_start_to_top_GPa": -0.17}, "notes_on_the_results": {"doubts": ["The motion across the top is chiefly that of other atoms, so the barrier of the hopping atom's own step may differ.", "The host settled by 1.5 eV around this guest, so its cell is no longer quite the one that other guests met."]}}, {"cell": 2, "doubts": ["Some of these results are doubtful; see the notes after them."], "solution_energy_eV": {"PBEsol": -1.25, "RPBE": -0.97}, "log10_of_the_hop's_rate_per_s": {"100 °C": {"r²SCAN": -16.9, "PBEsol": -15.9, "RPBE": -15.8, "spread": 1.1}, "400 °C": {"r²SCAN": -3.4, "PBEsol": -2.8, "RPBE": -2.7, "spread": 0.7}}, "host_settled_in_another_run_by_eV": {"r²SCAN": 0.26}, "in_r²SCAN": {"start's_distance_from_the_void_Å": 1.3, "at_the_start": {"neighbours": {"W": {"count": 8, "shortest_Å": 2.61, "mean_Å": 2.71}}, "charge_e": -1.17, "volume_Å³": 19.6, "moment_μB": 0.0}, "host_atoms_displaced_over_1_Å_at_the_start": {"N": 5}, "rise_in_the_cell's_pressure_on_insertion_GPa": 1.94, "estimated_change_at_a_relaxed_volume_eV": {"solution_energy": -0.08, "barrier": -0.06}, "at_the_top": {"neighbours": {"N": {"count": 1, "shortest_Å": 2.12, "mean_Å": 2.12}, "W": {"count": 8, "shortest_Å": 2.55, "mean_Å": 2.86}}, "charge_e": -0.69, "volume_Å³": 19.3, "moment_μB": 0.0}, "moving_most_across_the_top": "W, 2.6 Å from the guest", "at_the_end": {"neighbours": {"N": {"count": 1, "shortest_Å": 2.11, "mean_Å": 2.11}, "W": {"count": 8, "shortest_Å": 2.52, "mean_Å": 2.87}}, "charge_e": -0.7, "volume_Å³": 19.5, "moment_μB": 0.0}, "jump_Å": 2.44, "neighbours_left_behind": 5, "other_atoms_that_moved_over_1_Å": [], "band": [[0.0, 0.0], [0.1, 0.2], [0.3, 0.53], [1.0, 1.35], [1.7, 1.48], [2.0, 1.82], [2.4, 2.07], [2.4, 2.02]], "other_bands'_tops_eV": ["3.38", "4.51 (unfinished)", "5.54 (unfinished)", "5.69 (unfinished)"], "moved_with_spin": false, "rise_in_the_cell's_pressure_from_start_to_top_GPa": 0.71}, "notes_on_the_results": {"doubts": ["The end lies under 0.05 eV below the top, on the band or in the single points, so the guest may fall straight back."]}}, {"cell": 2, "barrier_eV": {"r²SCAN": 2.19, "PBEsol": 2.14, "RPBE": 1.94}, "end_over_start_eV": {"r²SCAN": 1.27, "PBEsol": 1.36, "RPBE": 1.21}, "log10_of_the_hop's_rate_per_s": {"100 °C": {"r²SCAN": -16.7, "PBEsol": -16.0, "RPBE": -13.3, "spread": 3.4}, "400 °C": {"r²SCAN": -3.2, "PBEsol": -2.9, "RPBE": -1.4, "spread": 1.8}}, "host_settled_in_another_run_by_eV": {"r²SCAN": 0.25}, "in_r²SCAN": {"start's_distance_from_the_void_Å": 0.4, "at_the_start": {"neighbours": {"W": {"count": 8, "shortest_Å": 2.51, "mean_Å": 2.71}}, "charge_e": -1.16, "volume_Å³": 19.1, "moment_μB": 0.0}, "host_atoms_displaced_over_1_Å_at_the_start": {"N": 3}, "rise_in_the_cell's_pressure_on_insertion_GPa": 2.13, "estimated_change_at_a_relaxed_volume_eV": {"solution_energy": -0.07, "barrier": -0.01}, "at_the_top": {"neighbours": {"W": {"count": 8, "shortest_Å": 2.51, "mean_Å": 2.79}}, "charge_e": -0.97, "volume_Å³": 19.0, "moment_μB": 0.0}, "moving_most_across_the_top": "the guest", "at_the_end": {"neighbours": {"N": {"count": 1, "shortest_Å": 2.29, "mean_Å": 2.29}, "W": {"count": 10, "shortest_Å": 2.53, "mean_Å": 2.87}}, "charge_e": -0.96, "volume_Å³": 18.2, "moment_μB": 0.0}, "jump_Å": 2.7, "neighbours_left_behind": 4, "other_atoms_that_moved_over_1_Å": ["N 1.6", "N 1.1"], "band": [[0.0, 0.0], [0.1, 0.6], [0.5, 0.65], [1.1, 0.84], [1.2, 0.9], [1.1, 0.47], [1.3, 0.76], [1.3, 1.13], [1.8, 2.05], [2.3, 1.64], [2.7, 1.14]], "other_bands'_tops_eV": ["2.36", "2.36", "3.01 (unfinished)", "3.22 (unfinished)", "3.85 (unfinished)", "3.98 (unfinished)"], "moved_with_spin": false, "rise_in_the_cell's_pressure_from_start_to_top_GPa": 0.13}}, {"cell": 3, "took_the_site_of_a_host_atom": "W", "solution_energy_eV": {"r²SCAN": 1.69, "PBEsol": 1.28, "RPBE": 1.85}, "barrier_eV": {"r²SCAN": 1.39, "PBEsol": 1.59, "RPBE": 1.4}, "top_over_the_element_eV": {"r²SCAN": 3.09, "PBEsol": 2.87, "RPBE": 3.25}, "end_over_start_eV": {"r²SCAN": 0.82, "PBEsol": 1.13, "RPBE": 0.97}, "log10_of_the_hop's_rate_per_s": {"100 °C": {"r²SCAN": -5.9, "PBEsol": -8.6, "RPBE": -6.0, "spread": 2.7}, "400 °C": {"r²SCAN": 2.7, "PBEsol": 1.2, "RPBE": 2.6, "spread": 1.5}}, "in_r²SCAN": {"start's_distance_from_the_void_Å": 3.9, "at_the_start": {"neighbours": {"W": {"count": 10, "shortest_Å": 2.64, "mean_Å": 2.89}}, "charge_e": -1.04, "volume_Å³": 20.1, "moment_μB": 0.0}, "host_atoms_displaced_over_1_Å_at_the_start": {"N": 5, "W": 2}, "rise_in_the_cell's_pressure_on_insertion_GPa": 1.25, "estimated_change_at_a_relaxed_volume_eV": {"solution_energy": -0.03, "barrier": -0.05}, "at_the_top": {"neighbours": {"N": {"count": 1, "shortest_Å": 2.07, "mean_Å": 2.07}, "W": {"count": 8, "shortest_Å": 2.51, "mean_Å": 2.88}}, "charge_e": -0.65, "volume_Å³": 19.7, "moment_μB": 0.0}, "moving_most_across_the_top": "the guest", "at_the_end": {"neighbours": {"N": {"count": 1, "shortest_Å": 2.15, "mean_Å": 2.15}, "W": {"count": 8, "shortest_Å": 2.54, "mean_Å": 2.83}}, "charge_e": -0.76, "volume_Å³": 19.8, "moment_μB": 0.0}, "jump_Å": 2.47, "neighbours_left_behind": 6, "other_atoms_that_moved_over_1_Å": ["N 1.4"], "band": [[0.0, 0.0], [0.3, 0.3], [0.3, 0.8], [0.6, 0.56], [1.0, 0.6], [1.4, 0.93], [2.0, 1.51], [2.4, 1.21], [2.5, 1.03]], "other_bands'_tops_eV": ["1.75 (unfinished)", "4.48 (unfinished)", "5.15 (unfinished)"], "moved_with_spin": false, "rise_in_the_cell's_pressure_from_start_to_top_GPa": 0.89}}, {"cell": 3, "barrier_eV": {"r²SCAN": 3.18, "PBEsol": 3.41, "RPBE": 2.93}, "end_over_start_eV": {"r²SCAN": 3.07, "PBEsol": 3.21, "RPBE": 2.82}, "log10_of_the_hop's_rate_per_s": {"100 °C": {"r²SCAN": -30.0, "PBEsol": -33.2, "RPBE": -26.7, "spread": 6.5}, "400 °C": {"r²SCAN": -10.7, "PBEsol": -12.4, "RPBE": -8.8, "spread": 3.6}}, "in_r²SCAN": {"start's_distance_from_the_void_Å": 0.9, "at_the_start": {"neighbours": {"W": {"count": 9, "shortest_Å": 2.58, "mean_Å": 2.86}}, "charge_e": -1.16, "volume_Å³": 20.9, "moment_μB": 0.0}, "host_atoms_displaced_over_1_Å_at_the_start": {"N": 7, "W": 5}, "rise_in_the_cell's_pressure_on_insertion_GPa": 1.26, "estimated_change_at_a_relaxed_volume_eV": {"solution_energy": -0.03, "barrier": -0.23}, "at_the_top": {"neighbours": {"N": {"count": 1, "shortest_Å": 2.49, "mean_Å": 2.49}, "W": {"count": 9, "shortest_Å": 2.54, "mean_Å": 2.89}}, "charge_e": -1.05, "volume_Å³": 21.3, "moment_μB": 0.0}, "moving_most_across_the_top": "the guest", "at_the_end": {"neighbours": {"N": {"count": 1, "shortest_Å": 2.27, "mean_Å": 2.27}, "W": {"count": 8, "shortest_Å": 2.46, "mean_Å": 2.73}}, "charge_e": -1.11, "volume_Å³": 20.7, "moment_μB": 0.0}, "jump_Å": 3.12, "neighbours_left_behind": 7, "other_atoms_that_moved_over_1_Å": ["W 1.5"], "band": [[0.0, 0.0], [0.0, 0.33], [0.0, 0.26], [0.5, 0.72], [1.2, 1.26], [1.5, 1.74], [1.8, 2.21], [2.2, 2.66], [2.6, 3.02], [3.0, 2.91], [3.1, 2.85]], "other_bands'_tops_eV": ["4.77", "4.82 (to no well)", "6.58 (unfinished)", "5.48 (unfinished)"], "proposed_paths_that_gave_no_band": 1, "moved_with_spin": false, "rise_in_the_cell's_pressure_from_start_to_top_GPa": 2.69}}], "run_times": ["a search for paths on the learned potential PET-MAD-S 1.6 (109 atoms): 6,642 s on 16 vCPUs (AMD EPYC).", "r²SCAN relaxations and elastic bands in our DFT code, for a guest in a void, 14 runs (109 atoms): 27 to 176 s each on one H200.", "searches for saddles and their ends with a learned potential, and not DFT, 9 runs (109 atoms): 25 to 115 s each on one shared H100.", "searches for lower electronic states, and single points in r²SCAN, PBEsol and RPBE, in our DFT code, 6 runs (108 to 109 atoms): 35 to 111 s each on one H200.", "r²SCAN relaxations and elastic bands in our DFT code, for a guest in a void, 9 runs (109 atoms): 39 to 142 s each on one H100.", "a search for paths on the learned potential PET-MAD-S 1.6, 4 runs (109 atoms): 1,042 to 1,557 s each on 4 vCPUs (AMD EPYC).", "searches for lower electronic states, and single points in r²SCAN, PBEsol and RPBE, in our DFT code, 5 runs (108 to 109 atoms): 35 to 126 s each on one H100.", "r²SCAN relaxation of an element's crystal in our DFT code (1 atoms): 10 s on 8 vCPUs (AMD EPYC).", "PBEsol relaxation of an element's crystal in our DFT code (1 atoms): 7 s on 8 vCPUs (AMD EPYC).", "RPBE relaxation of an element's crystal in our DFT code (1 atoms): 7 s on 8 vCPUs (AMD EPYC)."]}